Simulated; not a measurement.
{"formula": "Mg11Cu4In9", "space_group": "Cmmm", "property": "orbital make-up of the electronic states", "method": {"name": "r²SCAN, with Löwdin's projections of the states", "program": "our DFT code", "known_error": "In our tests on 61 crystals, our DFT code and VASP agreed within 0.05 eV on a centre and 1 point on a share nine times in ten, but another choice of orbitals often changes a share by 10 to 60% of itself, and typically moves a centre by 0.1 eV, or by 0.3 for an early metal's d and 0.7 for a metal's p."}, "notes": ["Our DFT code projects the states on free atoms' orbitals, made orthogonal by Löwdin's method, and our own script averages over energy, so counts and shares are approximate.", "A shell's centre is the mean energy of the middle 80% of its filled states, over all its element's atoms, and its marks are the means around their 10% and 90% points. Its count includes its share of the bonds, so a formally empty shell has one too.", "Energies are from the Fermi level, and states are counted down to −12 eV, or −17 for In 5s and In 5p. A shell may have gaps between its marks, so its centre is a mean and needn't be a level. Weight in a distant band can pull a mark far out, and the centre too.", "Densities of states are of both spins, and are converged to about 5%, except beside narrow peaks and in dips. Those at the Fermi level are averaged over about 0.1 eV, so beside a steep edge they take in its tail.", "The rest of the states lies in shells that aren't named, such as most elements' outer s, or in no orbital, as between the atoms. Most metals' empty p shells aren't projected on, so their neighbours' counts and shares take in part of that weight.", "These states are calculated without spin–orbit coupling, which would split In 5p."], "structure": {"cell": {"a": 13.485, "b": 20.123, "c": 3.604}, "sites": [["Mg", "2a", 0, 0, 0], ["Mg", "4g", 0.3132, 0, 0], ["Mg", "4i", 0, 0.158, 0], ["Mg", "4i", 0, 0.3745, 0], ["Mg", "8p", 0.2458, 0.1705, 0], ["Cu", "8q", 0.1488, 0.4001, 0.5], ["In", "2c", 0.5, 0, 0.5], ["In", "8q", 0.1102, 0.262, 0.5], ["In", "8q", 0.1469, 0.0746, 0.5]], "relaxed_in": "r²SCAN", "starting_structure": "a calculated one from the Alexandria database"}, "values": {"filled_shells": {"Cu 3d": {"electrons_per_atom": 9.8, "centre_eV": -3.43, "lower_mark_eV": -3.9, "upper_mark_eV": -2.8}, "In 5s": {"electrons_per_atom": 1.5, "centre_eV": -5.59, "lower_mark_eV": -8.4, "upper_mark_eV": -1.5}, "In 5p": {"electrons_per_atom": 2.9, "centre_eV": -3.0, "lower_mark_eV": -6.6, "upper_mark_eV": -0.6}}, "states_at_the_fermi_level_per_eV_per_atom": 0.34, "mean_states_per_eV_per_atom_in_ranges_from_the_fermi_level": {"−1.5 to 0 eV": 0.33, "−0.3 to 0 eV": 0.32, "0 to 0.3 eV": 0.35, "0 to 1.5 eV": 0.34}, "shares_at_the_fermi_level_percent": {"In 5p": 53, "In 5s": 11, "Cu 3d": 3, "the rest": 33}, "states_at_the_fermi_level_per_eV_per_atom_of_its_element": {"Cu 3d": 0.055, "In 5s": 0.096, "In 5p": 0.48}}, "ground_state": {"method": "r²SCAN", "program": "our DFT code", "energy_above_hull_meV_per_atom": 25, "magnetic_order": "none"}, "notes_on_the_results": {"notes": ["Within 1.5 eV of the Fermi level the density of states, per eV and atom and averaged over about 0.1 eV, is highest (0.37) at −1.20 eV. Within 1.5 eV of the Fermi level it is lowest (0.31) at −0.70 eV."]}, "run_times": {"this_property": ["Our DFT code, r²SCAN single point with density of states (24 atoms, 160 k-points, 648-point k-mesh for the density of states): 76 s on 16 vCPUs (AMD EPYC)."]}}